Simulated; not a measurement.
{"formula": "CsAsF4", "space_group": "P2_1", "property": "Raman spectrum", "method": {"name": "harmonic modes at Γ, from force constants, Born charges and Raman tensors by perturbation theory in r²SCAN, with Placzek's formula for a powder's areas at 532 nm and 300 K, off resonance", "program": "The DFT code, with our own scripts for the modes, their symmetries and their areas", "known_error": "In our tests on 40 insulators, half of 110 measured Raman lines were met within 1.4%, and nine in ten within 7%; the line of largest area was the one that is measured strongest in 8 of 10 crystals (whose spectra we took from memory), and no efficiency was set against a measured one."}, "notes": ["Strongest means of largest area. Widths aren't calculated, and a narrow line may stand taller.", "Only a few kinds of bond are examined in naming a mode's motion, so it may also stretch others.", "Polar modes are given at their transverse frequencies, with only the Raman area that is scattered within about 15 cm⁻¹ of those. Their longitudinal and oblique waves scatter at other frequencies, and are left out of the lines, the total and the shares.", "The remaining notes are on the crystal's structure and ground state.", "The gap of a halide in r²SCAN is typically 25 to 35% too narrow, by our tests."], "caution": "Some of these results are doubtful; see the notes after them.", "structure": {"cell": {"a": 6.611, "b": 4.809, "c": 8.495, "beta": 111.87}, "sites": [["Cs", "2a", 0.0985, 0, 0.282], ["As", "2a", 0.4565, 1.0081, 0.8086], ["F", "2a", 0.1544, -0.0049, 0.6623], ["F", "2a", 0.233, 0.4756, 0.0892], ["F", "2a", 0.4529, 0.6437, 0.7804], ["F", "2a", 0.4963, 0.586, 0.3769]], "relaxed_in": "r²SCAN", "starting_structure": "a measured one from the Crystallography Open Database"}, "values": {"lines_allowed_by_symmetry": 33, "strongest_line_cm-1": 650, "strongest_line_percent_of_area": 25, "strongest_line_efficiency_1e-9_per_cm_per_sr": 31, "total_efficiency_1e-9_per_cm_per_sr": 120, "lines": [{"frequency_cm-1": 24, "symmetry": "B", "area_percent_of_strongest": null, "kinetic_energy_and_motion": "Cs 48%, As 28%, F 24%"}, {"frequency_cm-1": 32, "symmetry": "A", "area_percent_of_strongest": null, "kinetic_energy_and_motion": "Cs 42%, As 33%, F 25%; shifts AsF₄ groups"}, {"frequency_cm-1": 44, "symmetry": "A", "area_percent_of_strongest": null, "kinetic_energy_and_motion": "Cs 53%, F 27%, As 20%"}, {"frequency_cm-1": 57, "symmetry": "B", "area_percent_of_strongest": 13, "kinetic_energy_and_motion": "F 53%, Cs 33%"}, {"frequency_cm-1": 58, "symmetry": "A", "area_percent_of_strongest": 6, "kinetic_energy_and_motion": "Cs 44%, F 43%"}, {"frequency_cm-1": 67, "symmetry": "A", "area_percent_of_strongest": 2, "kinetic_energy_and_motion": "F 54%, Cs 34%"}, {"frequency_cm-1": 70, "symmetry": "B", "area_percent_of_strongest": 3, "kinetic_energy_and_motion": "Cs 47%, F 34%, As 19%"}, {"frequency_cm-1": 73, "symmetry": "B", "area_percent_of_strongest": 2, "kinetic_energy_and_motion": "Cs 50%, F 27%, As 23%"}, {"frequency_cm-1": 80, "symmetry": "A", "area_percent_of_strongest": 10, "kinetic_energy_and_motion": "Cs 35%, F 34%, As 30%"}, {"frequency_cm-1": 81, "symmetry": "A", "area_percent_of_strongest": 15, "kinetic_energy_and_motion": "F 61%, Cs 20%, As 18%"}, {"frequency_cm-1": 87, "symmetry": "A", "area_percent_of_strongest": 18, "kinetic_energy_and_motion": "F 71%; turns AsF₄ groups"}, {"frequency_cm-1": 92, "symmetry": "B", "area_percent_of_strongest": 17, "kinetic_energy_and_motion": "F 67%, As 18%, Cs 16%; turns AsF₄ groups"}, {"frequency_cm-1": 98, "symmetry": "A", "area_percent_of_strongest": 11, "kinetic_energy_and_motion": "F 90%; turns AsF₄ groups"}, {"frequency_cm-1": 100, "symmetry": "B", "area_percent_of_strongest": 10, "kinetic_energy_and_motion": "F 93%; turns AsF₄ groups"}, {"frequency_cm-1": 111, "symmetry": "B", "area_percent_of_strongest": "<1", "kinetic_energy_and_motion": "F 88%; turns AsF₄ groups"}, {"frequency_cm-1": 178, "symmetry": "A", "area_percent_of_strongest": 6, "kinetic_energy_and_motion": "F 97%; bends AsF₄ groups"}, {"frequency_cm-1": 181, "symmetry": "B", "area_percent_of_strongest": 3, "kinetic_energy_and_motion": "F 98%; bends AsF₄ groups"}, {"frequency_cm-1": 204, "symmetry": "B", "area_percent_of_strongest": 2, "kinetic_energy_and_motion": "F 84%, As 16%; bends AsF₄ groups"}, {"frequency_cm-1": 205, "symmetry": "A", "area_percent_of_strongest": 2, "kinetic_energy_and_motion": "F 84%, As 16%; bends AsF₄ groups"}, {"frequency_cm-1": 301, "symmetry": "A", "area_percent_of_strongest": 3, "kinetic_energy_and_motion": "F 100%; bends AsF₄ groups"}, {"frequency_cm-1": 302, "symmetry": "B", "area_percent_of_strongest": 11, "kinetic_energy_and_motion": "F 100%; bends AsF₄ groups"}, {"frequency_cm-1": 312, "symmetry": "B", "area_percent_of_strongest": 6, "kinetic_energy_and_motion": "F 73%, As 27%; bends AsF₄ groups"}, {"frequency_cm-1": 314, "symmetry": "A", "area_percent_of_strongest": 8, "kinetic_energy_and_motion": "F 75%, As 25%; bends AsF₄ groups"}, {"frequency_cm-1": 347, "symmetry": "A", "area_percent_of_strongest": 13, "kinetic_energy_and_motion": "F 88%; bends AsF₄ groups"}, {"frequency_cm-1": 347, "symmetry": "B", "area_percent_of_strongest": 1, "kinetic_energy_and_motion": "F 67%, As 33%; bends AsF₄ groups"}, {"frequency_cm-1": 365, "symmetry": "B", "area_percent_of_strongest": 2, "kinetic_energy_and_motion": "F 84%, As 16%; stretches As–F antisymmetrically"}, {"frequency_cm-1": 381, "symmetry": "A", "area_percent_of_strongest": 6, "kinetic_energy_and_motion": "F 66%, As 33%; stretches As–F antisymmetrically"}, {"frequency_cm-1": 414, "symmetry": "B", "area_percent_of_strongest": 2, "kinetic_energy_and_motion": "F 99%; stretches As–F"}, {"frequency_cm-1": 434, "symmetry": "A", "area_percent_of_strongest": 54, "kinetic_energy_and_motion": "F 100%; stretches As–F"}, {"frequency_cm-1": 571, "symmetry": "A", "area_percent_of_strongest": 46, "kinetic_energy_and_motion": "F 79%, As 21%; stretches As–F antisymmetrically"}, {"frequency_cm-1": 572, "symmetry": "B", "area_percent_of_strongest": 19, "kinetic_energy_and_motion": "F 78%, As 22%; stretches As–F antisymmetrically"}, {"frequency_cm-1": 627, "symmetry": "B", "area_percent_of_strongest": 3, "kinetic_energy_and_motion": "F 79%, As 21%; stretches As–F"}, {"frequency_cm-1": 650, "symmetry": "A", "area_percent_of_strongest": 100, "kinetic_energy_and_motion": "F 78%, As 22%; stretches As–F"}], "optical_modes_by_where_symmetry_allows_them": {"Raman and infrared": "17A + 16B"}, "mean_electronic_permittivity": 2.16}, "ground_state": {"method": "r²SCAN", "program": "dft", "energy_above_hull_meV_per_atom": 0, "magnetic_order": "none"}, "notes_on_the_results": {"notes": ["Its lines under 50 cm⁻¹ aren't counted among the strongest, in the shares or in the efficiencies. They lie close to the laser's own line, and their areas go nearly as the inverse square of an unsure frequency. As calculated, and in percent of the strongest line above 50 cm⁻¹, those areas are 86 at 24, 3 at 32 and 18 at 44 cm⁻¹.", "In the vibration at 650 cm⁻¹, with the largest move of an atom taken as 0.1 Å, the first-order changes of length include +0.02 to +0.13 Å for As–F (1.76 to 1.92 Å long, and changing most at 1.76) and −0.04 to 0.00 Å for Cs–F (3.05 to 3.55 Å long, and changing most at 3.16).", "For the three strongest lines above 50 cm⁻¹, the sites with at least 15% of the kinetic energy are: F4 (63%) and As (22%) in the A line at 650 cm⁻¹; F1 (45%) and F2 (45%) in the A line at 434 cm⁻¹; F3 (67%) and As (21%) in the A line at 571 cm⁻¹. An element's sites are numbered in the structure's order.", "In its harmonic spectrum, by frozen waves, a mode at Γ or on the zone's boundary is too soft, beside the calculation's noise, to be sure of its frequency or that it's real."]}, "run_times": {"this_property": ["r²SCAN DFPT Γ-point phonons, permittivity and Born charges with their ground state (12 atoms, 36 k-points, further k-points of its own for the field's response): 25 s on 16 vCPUs (AMD EPYC).", "r²SCAN DFPT Raman tensors and χ⁽²⁾ with their ground state (12 atoms, 24 k-points, further k-points of its own for the field's response): 23 s on 16 vCPUs (AMD EPYC).", "Together these used 13 vCPU-minutes."]}}